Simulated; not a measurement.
{"formula": "Rb3Cr(OH)6", "space_group": "R-3c", "property": "magnetic ground state among collinear orders", "method": {"name": "r²SCAN+U (U = 1 eV on Cr)", "program": "dft", "known_error": "On oxides and halides with a U in our tests, it told rightly whether a magnet has a net moment or is an antiferromagnet in 158 of 184, missed measured ordered moments by 0.3 μB on average, and gave an order to 10 of 11 that really have none. Its competing phases and elements may have used one too. Put on one zero, their energies agreed within 0.13 meV per atom in nine of ten, but about one magnetic run in fifty ended in another state."}, "notes": ["The moments are spins alone, and a site's is that within a sphere whose radius is about 0.4 of its atom's shortest bond.", "In our tests on oxides, the gap in r²SCAN with a U missed measured ones by 0.5 eV on average, and was about as often too wide as too narrow."], "caution": "Some of these results are doubtful; see the notes after them.", "values": {"magnetic_order": "antiferromagnetic", "kind_of_order_is_decided_in_this_method": true, "net_moment_μB_per_formula_unit": 0.0, "site_moments_μB": {"Cr": [2.49, -2.49]}, "list_of_orders": [{"order": "the ground state's order (spins opposed in all of the Cr–Cr pairs at 5.69 Å, all at 6.70 Å and none at 7.46 Å)", "energy_meV_per_magnetic_atom": -1.0}, {"order": "spins opposed in all of the Cr–Cr pairs at 5.69 Å, 1/3 at 6.70 Å and 2/3 at 7.46 Å", "energy_meV_per_magnetic_atom": -1.0}, {"order": "spins opposed in half of the Cr–Cr pairs at 5.69 Å, half at 6.70 Å and 1/3 at 7.46 Å", "energy_meV_per_magnetic_atom": -0.5}, {"order": "spins opposed in half of the Cr–Cr pairs at 5.69 Å, half at 6.70 Å and all at 7.46 Å", "energy_meV_per_magnetic_atom": -0.5}, {"order": "parallel spins", "energy_meV_per_magnetic_atom": 0}]}, "structure": {"cell": {"a": 11.123, "c": 11.375}, "sites": [["Rb", "18e", 0.3731, 0, 0.25], ["Cr", "6b", 0, 0, 0], ["O", "36f", 0.0087, 0.1506, 0.3948], ["H", "36f", 0.0552, 0.1447, 0.3255]], "relaxed_in": "r²SCAN+U (U = 1 eV on Cr)", "starting_structure": "a calculated one from the Materials Project"}, "ground_state": {"method": "r²SCAN+U", "program": "dft", "energy_above_hull_meV_per_atom": 0}, "notes_on_the_results": {"notes": ["By their coarse meshes of k-points, the list's energies can be several meV off.", "Learned potentials relaxed some other structures of this formula and put them higher, and DFT didn't calculate them, so one may still be lower.", "Spins are opposed in all of the Cr–Cr pairs at 5.69 Å and in all at 6.70 Å. The spins form alternating (101) layers, 3.7 Å apart.", "This is the lowest state found from seven collinear starts. The list's distances and energies, per Cr, are from rougher runs with fewer k-points, on the structure relaxed from parallel spins. With the full k-points, and relaxed only where that promised a gain, this state lies 1.0 meV per Cr below parallel spins. Relaxing this order promised next to no gain, so its structure is the one to which the parallel start relaxed. The list leaves out further states, from 0.0 up."]}}